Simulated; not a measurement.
{"formula": "ZnFeSnO4", "space_group": "Imma", "property": "dielectric response", "method": {"name": "r²SCAN+U (U = 2.5 eV on Fe) finite displacements for the vibrations and the Born charges, by forces and Berry phases, and HSE06 perturbation theory for the electronic permittivity, at 0 K, in its magnetic order", "program": "dft", "known_error": "In our tests of this method on magnetic insulators in which HSE06 gave a value, most of them with a U, the electronic permittivity was typically 5% from the measured one (12 crystals, whose mean errors reached 10%), and the static one typically 7% (15, many measured at room temperature, whose mean errors reached 21%)."}, "notes": ["Perturbation theory here doesn't take r²SCAN with spin, so the electronic permittivity is HSE06's, on the same structure.", "The indices and the reflectance, at normal incidence, hold well below the gap and above the vibrations, and the polarisability is by Clausius and Mossotti's relation. A single permittivity is a mean over directions, and the single index and the reflectance follow from the mean electronic permittivity. The principal indices are listed lowest first, and the birefringence is their spread.", "Tensors have x along a and y in the plane of a and b, and a Born tensor is that of the atom at its site's listed position, with a row for each direction of the field. An element's sites are numbered in the structure's order.", "The listed frequencies are harmonic, at Γ and transverse, with each degenerate set given once. Stability away from Γ wasn't calculated.", "The values leave out spin–orbit coupling.", "The remaining notes are on the crystal's structure and ground state.", "In our tests on oxides, the gap in r²SCAN with a U missed measured ones by 0.5 eV on average, and was about as often too wide as too narrow.", "r²SCAN+U can choose the wrong magnetic order, or give one to a crystal that really has none."], "caution": "Some of these results are doubtful; see the notes after them.", "structure": {"cell": {"a": 5.964, "b": 6.271, "c": 8.805}, "sites": [["Zn", "4e", 0, 0.25, 0.6419], ["Fe", "4c", 0.25, 0.25, 0.25], ["Sn", "4a", 0, 0, 0], ["O", "8h", 0, 0.0118, 0.232], ["O", "8i", 0.2343, 0.25, 0.0005]], "relaxed_in": "r²SCAN+U (U = 2.5 eV on Fe)", "starting_structure": "a calculated one from the Alexandria database"}, "values": {"static_permittivity": 10.2, "electronic_permittivity": 3.92, "ionic_permittivity": 6.24, "refractive_index": 1.98, "principal_refractive_indices": [1.946, 1.986, 2.005], "birefringence": 0.058, "reflectance_below_the_gap": 0.108, "electronic_polarisability_Å3_per_formula_unit": 9.69, "static_permittivity_tensor": [[11.2, 0, 0], [0, 10.1, 0], [0, 0, 9.22]], "electronic_permittivity_tensor": [[3.79, 0, 0], [0, 4.02, 0], [0, 0, 3.95]], "born_charges_e": [{"site": "Zn", "mean": 2.33, "tensor": [[2.43, 0, 0], [0, 2.2, 0], [0, 0, 2.35]]}, {"site": "Fe", "mean": 2.12, "tensor": [[2.3, 0, 0.42], [0, 2.19, 0], [0.5, 0, 1.88]]}, {"site": "Sn", "mean": 3.8, "tensor": [[3.15, 0, 0], [0, 4.45, 0.22], [0, 0.17, 3.8]]}, {"site": "O1", "mean": -2.03, "tensor": [[-1.79, 0, 0], [0, -2.22, 0.19], [0, 0.16, -2.07]]}, {"site": "O2", "mean": -2.1, "tensor": [[-2.14, 0, 0.27], [0, -2.21, 0], [0.29, 0, -1.94]]}], "infrared_active_frequencies_cm-1": [115, 118, 149, 154, 158, 196, 273, 283, 293, 321, 334, 361, 371, 390, 459, 487, 492, 547, 566, 624], "permittivity_that_each_adds": [0.02, 0.09, 0.0, 0.13, 0.61, 0.02, 0.34, 0.17, 0.01, 0.92, 0.21, 0.06, 0.94, 1.92, 0.03, 0.01, 0.44, 0.25, 0.03, 0.03], "other_optical_frequencies_cm-1": [85, 114, 167, 167, 169, 207, 274, 306, 341, 384, 391, 427, 436, 477, 494, 503, 536, 593, 631], "highest_polar_longitudinal_frequency_cm-1": 662}, "ground_state": {"method": "r²SCAN+U", "program": "dft", "energy_above_hull_meV_per_atom": 1, "magnetic_order": "antiferromagnetic"}, "notes_on_the_results": {"notes": ["Of the 6.24 that the ions add to the mean permittivity, 1.92 comes from the vibration at 390 cm⁻¹ (kinetic energy 78% O and 10% Sn), 0.94 from that at 371 cm⁻¹ (72% O and 25% Sn) and 0.92 from that at 321 cm⁻¹ (77% O and 16% Fe). The lowest vibration that adds 0.1 or more is at 154 cm⁻¹ (46% Zn, 23% Fe and 22% Sn), and adds 0.13. The polar vibrations' mean frequency, weighted by what each adds and taken over inverse squares, is 283 cm⁻¹.", "The lowest optical vibration's kinetic energy is 100% O, and the highest one's 100% O.", "Where the gap without exact exchange is narrow or closed, as it is here, HSE06's electronic permittivity can be far off.", "The structure's symmetry forbids piezoelectricity.", "For comparison, the crystal was relaxed again and calculated wholly in PBEsol, with a U of 3.5 eV on Fe. Its volume there is 0.3% smaller. Its gap on the k-mesh is then 0.29 eV. That gives a mean electronic permittivity of 4.85 and a static one of 11.4, with the lowest vibration at 108 cm⁻¹. That relaxation, and any run in PBEsol with phonons or Berry phases, count in this record's times, but not in its values.", "The remaining notes are on the crystal's structure and ground state.", "The lowest calculated mixture of competing phases rests on the fitted energy of Fe, with which that metal's compounds are usually off by 0.1 eV for each of its atoms, and seldom by over 0.3. Alloys and other metal-rich compounds of Fe are left out in r²SCAN+U, and one of them might lower the mixture."]}, "run_times": {"this_property": ["r²SCAN+U finite-difference Γ-point phonons with their ground state (28 atoms, 120 k-points, spin-polarised): 66 min on 16 vCPUs (AMD EPYC).", "r²SCAN+U single point with Berry-phase polarisation, 16 runs (28 atoms, 210 k-points, spin-polarised): 25 s to 3.9 min each on 16 vCPUs (AMD EPYC), summing to 43 min.", "HSE06 single point (28 atoms, 24 k-points, spin-polarised): 7.3 min on 16 vCPUs (AMD EPYC).", "HSE06 DFPT permittivity and Born charges with their ground state (28 atoms, 24 k-points, spin-polarised): 47 min on 32 vCPUs (AMD EPYC).", "PBEsol+U single point, 2 runs (28 atoms, 36 k-points, spin-polarised): 21 to 23 s each on 4 vCPUs (AMD EPYC).", "PBEsol+U single point, 2 runs (28 atoms, spin-polarised): 18 s (120 k-points) and 24 s (192 k-points) on 16 vCPUs.", "PBEsol+U search for the lowest filling of the orbitals (28 atoms, 8 k-points, spin-polarised, light settings): 55 s on 4 vCPUs (AMD EPYC).", "PBEsol+U relaxation (28 atoms, 72 k-points, spin-polarised, 5 steps): 24 s on 16 vCPUs (AMD EPYC).", "PBEsol+U single point with band energies, 2 runs (28 atoms, 120 k-points, spin-polarised): 11 s (bands at 15 k-points) and 45 s (bands at 103 k-points) on 16 vCPUs (AMD EPYC).", "PBEsol+U DFPT Γ-point phonons, permittivity and Born charges with their ground state (28 atoms, 120 k-points, 480-point k-mesh for the field's response in a reduced basis, spin-polarised): 70 min on 32 vCPUs (AMD EPYC).", "Together these used 94 vCPU-hours."]}}